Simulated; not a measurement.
{"formula": "YPt3", "space_group": "Pm-3m", "property": "the formation energy and the cohesive energy", "method": {"name": "the RPA on formation and cohesion, starting from the crystal as relaxed in r²SCAN", "program": "VASP 6.6.1", "as_run": ["VASP calculated the energy by the RPA, with exact exchange, on r²SCAN's orbitals, for the structure that r²SCAN relaxed, and moved no atom."], "by_quantity": ["formation energy, cohesive energy: RPA"], "in_general": "Exact exchange plus correlation in the random-phase approximation (RPA), on r²SCAN's orbitals, for the relaxed crystal, its elements and most free atoms, without vibrations. It takes metals and magnets. In our tests it missed 41 measured formation enthalpies by 0.05 eV per atom on average, and r²SCAN by 0.07. Twelve light insulators' cohesive energies were 0.1 to 0.4 eV per atom below the measurements in Goldzak et al. (2022). VASP gives the exchange and correlation energies. In a second check, our DFT code repeats them for the crystal and most elements, but no free atom. Our own scripts combine and extrapolate runs with several cutoffs, k-meshes, boxes and frozen cores.", "caveats": ["The error is judged from the changes with the k-mesh and from tests against a second program. The cohesive energy's error also has an allowance for the free atoms, which is largest, and partly a guess, for an open d shell. Both errors leave out the RPA's own error.", "The RPA's orbitals, r²SCAN's and not PBEsol's, were chosen here partly because they matched measured energies and volumes slightly better, in tests that may have included this crystal."]}, "notes": ["VASP calculated the energy by the RPA, with exact exchange, on r²SCAN's orbitals, for the structure that r²SCAN relaxed, and moved no atom.", "The error is judged from the changes with the k-mesh and from tests against a second program. The cohesive energy's error also has an allowance for the free atoms, which is largest, and partly a guess, for an open d shell. Both errors leave out the RPA's own error. Between two forms of one formula the elements cancel, which usually leaves an error of 0.01 to 0.025 eV per atom. The calculations went as far as 125 k-points for YPt₃."], "structure": {"cell": {"a": 4.096}, "sites": [["Y", "1a", 0, 0, 0], ["Pt", "3c", 0, 0.5, 0.5]], "relaxed_in": "r²SCAN", "starting_structure": "a measured one from the Crystallography Open Database"}, "values": {"formation_energy_by_the_RPA_in_eV_per_atom": -1.05, "cohesive_energy_by_the_RPA_in_eV_per_atom": 6.31}, "notes_on_the_results": {"notes": ["Formation energy by the RPA: −1.05 ± 0.03 eV per atom, from hcp Y (space group P6_3/mmc) and fcc Pt (space group Fm-3m), whose energies were found beforehand. Solid Y and Pt are as r²SCAN+rVV10 relaxed them.", "r²SCAN itself gives a formation energy of −1.057 eV per atom. From the RPA's forms of the elements, without the false moments that it gives metallic Y, it would give about −1.07.", "Cohesive energy by the RPA: 6.31 ± 0.21 eV per atom, from free atoms, without zero-point motion. For comparison, it gives 4.3 ± 0.3 for hcp Y and 5.6 ± 0.3 for fcc Pt, in eV per atom.", "r²SCAN itself gives a cohesive energy of 6.35 eV per atom. All of these leave out spin–orbit coupling, which lowers a free atom of Pt, whose shell is open. That alone would make a measured cohesive energy lower, by up to about 0.41 eV per atom."], "on_the_method": {"uncertainty_of_the_calculation": {"formation energy": "0.03 eV per atom", "cohesive energy": "0.21 eV per atom"}}}, "run_times": {"this_calculation": ["Choice of k-meshes: 2 s on 4 vCPUs (AMD EPYC).", "VASP, r²SCAN ground state (4 atoms, 18×18×18 k-mesh): 2.9 min on 16 vCPUs (Intel Xeon).", "VASP, RPA@r²SCAN total energy with its ground state (4 atoms, 3×3×3 k-mesh, 460 eV cutoff, all bands, 307 eV response cutoff): 7.2 min on 32 vCPUs (AMD EPYC).", "VASP, RPA@r²SCAN total energy at reduced cutoffs with its ground state, 2 runs (4 atoms, 380 eV cutoff, bands to 210 eV, 143 eV response cutoff): 2.3 min (3×3×3 k-mesh) and 5.0 min (4×4×4 k-mesh) on 16 vCPUs (Intel Xeon).", "VASP, RPA@r²SCAN total energy at reduced cutoffs with its ground state (4 atoms, 5×5×5 k-mesh, 380 eV cutoff, bands to 210 eV, 143 eV response cutoff): 9.1 min on 32 vCPUs (Intel Xeon).", "Together these used 11 vCPU-hours."]}}